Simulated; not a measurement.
{"formula": "BaSrAuGa", "space_group": "Amm2", "property": "Mössbauer parameters", "of": {"nucleus": "197Au"}, "method": {"name": "r²SCAN", "program": "dft", "known_error": "Those of linear gold(I) were 11 to 38% too small, and those of square-planar gold(III) up to 1.9 mm/s off, most of all where the measured one is near zero."}, "notes": ["Spin–orbit coupling is left out, which can move the gradients at and beside Au. In our tests it moved some heavy elements' by next to nothing, and Bi's in Bi₂Se₃ by over half.", "The line was fitted to shifts from −1.47 to +2.45 mm/s, so one outside that range may be further off."], "values": {"sites": {"Au": {"isomer_shift_mm_per_s": null, "quadrupole_splitting_mm_per_s": -3.35, "Vzz_1e21_V_per_m2": -29.5, "asymmetry": 0.67, "Vzz_axis": "along a"}}}, "structure": {"cell": {"a": 4.671, "b": 4.936, "c": 11.295}, "sites": [["Ba", "2a", 0, 0, 0], ["Sr", "2b", 0.5, 0, 0.2905], ["Au", "2b", 0.5, 0, 0.5987], ["Ga", "2a", 0, 0, 0.7016]], "relaxed_in": "r²SCAN", "starting_structure": "a calculated one from the Alexandria database"}, "ground_state": {"method": "r²SCAN", "program": "dft", "energy_above_hull_meV_per_atom": 74, "magnetic_order": "none"}, "notes_on_the_results": {"notes": ["The parameters are for atoms at rest. Velocities are for the γ ray of 77.3 keV. The splitting has the sign of eQVzz, for the ground level's tabulated quadrupole moment Q of +547 mb (Stone, IAEA, INDC(NDS)-0833, 2021).", "At Au the isomer shift comes out as +5.58 mm/s.", "By Löwdin's projections in the DFT code, Au's d orbitals hold 9.63 electrons, and dxy + dx²−y² − (dxz + dyz)/2 − dz² is +0.07, with z along the axis of Vzz. These counts move charge from anions to cations, so they compare only between sites with like neighbours, and to about 0.03 electron. A positive imbalance makes Vzz more positive, but uneven p orbitals, which aren't counted, often outweigh it.", "The isomer shift is against a source in Pt, from the density at the nucleus by a straight line that is fitted to the measured shifts of 12 sites. It misses those by nearly a fifth of their range, so the shift isn't given as a value."]}, "run_times": {"this_property": ["r²SCAN single point with electric field gradients (4 atoms, 7,800 k-points): 4.3 min on 4 vCPUs (Intel Xeon).", "r²SCAN single point with electric field gradients on a coarser k-mesh as a check (4 atoms, 3,240 k-points): 65 s on 4 vCPUs (Intel Xeon).", "r²SCAN single point (4 atoms, 1,512 k-points): 59 s on 4 vCPUs (AMD EPYC).", "Together these used 26 vCPU-minutes."]}}